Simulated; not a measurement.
{"formula": "RbK2Tb(PO4)2", "space_group": "P-3m1", "property": "effective masses", "method": {"name": "r²SCAN without spin–orbit coupling or phonons, as the bare bands' conductivity masses, averaged over each edge's carriers at 300 K", "program": "Our DFT code and BoltzTraP2 26.3.1"}, "notes": ["A carrier's mass is the harmonic mean over directions.", "The distance to the next band is the least at one k-point, among the states within 0.1 eV of the edge.", "Real 4f levels, which are left out, can lie within the gap, and then take the place of a band edge.", "The remaining notes are on the crystal's structure and ground state.", "Tb is calculated as trivalent, with its 4f electrons held in the core, so their moment and levels are left out. Its PAW file is pslibrary's, regenerated with an added f projector that was set by agreement with VASP.", "Tb's filled 4f level can really lie above the anions' bands, and narrow the gap greatly.", "The gap in r²SCAN is usually too narrow, unless a real 4f level lies inside it."], "caution": "Some of these results are doubtful; see the notes after them.", "structure": {"cell": {"a": 5.678, "c": 7.721}, "sites": [["Rb", "1a", 0, 0, 0], ["K", "2d", "1/3", "2/3", 0.271], ["Tb", "1b", 0, 0, 0.5], ["P", "2d", "1/3", "2/3", 0.7429], ["O", "2d", "1/3", "2/3", 0.9378], ["O", "6i", 0.1858, 0.8142, 0.6699]], "relaxed_in": "r²SCAN", "starting_structure": "a calculated one from the Open Quantum Materials Database"}, "values": {"electron_mass_mₑ": 0.49, "electron_masses_by_direction_mₑ": {"in the ab plane": 0.5, "along c": 0.48}, "electron_density_of_states_mass_mₑ": 0.48, "effective_density_of_conduction_states_at_300_K_per_cm3": 8.4e+18, "conduction_bottom_at": "Γ", "distance_to_the_next_conduction_band_eV": 0.22, "hole_mass_mₑ": 7.5, "hole_masses_by_direction_mₑ": {"in the ab plane": 9.2, "along c": 5.4}, "hole_density_of_states_mass_mₑ": 15, "effective_density_of_valence_states_at_300_K_per_cm3": 1.4e+21, "valence_top_at": "A", "distance_to_the_next_valence_band_eV": 0.0}, "ground_state": {"method": "r²SCAN", "program": "our DFT code", "energy_above_hull_meV_per_atom": 7, "magnetic_order_without_4f_moments": "none"}, "notes_on_the_results": {"notes": ["Two bands meet at the valence top, to within 5 meV."], "on_the_method": {"known_error": "We have no test on bands as narrow as its holes', whose masses depend strongly on the functional, and whose real carriers often hop as small polarons."}}, "run_times": {"this_property": ["Our DFT code, r²SCAN single point with band energies (14 atoms, 48 k-points, bands at 38 k-points): 13 s on 4 vCPUs (Intel Xeon).", "Our DFT code, r²SCAN single point with band energies, 4 runs (14 atoms, 48 k-points): from 9 s (bands at 125 k-points) to 14 s (bands at 320 k-points) on 16 vCPUs (Intel Xeon), summing to 46 s.", "BoltzTraP2, band interpolation and Boltzmann transport (14 atoms, 7 bands, 356 irreducible k-points): 8 s on 4 vCPUs (Intel Xeon).", "Together these used 14 vCPU-minutes."]}}